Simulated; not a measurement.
{"formula": "MnSi(BO3)2", "space_group": "R-3", "property": "band gap", "method": {"name": "HSE06, without phonons or spin–orbit coupling", "program": "dft", "known_error": "We have no test on such salts of divalent manganese, and in our tests on ten ionic halides without moments, to which it gave 4 to 6 eV, HSE06 was 1.1 to 2.6 eV narrower than the measured band gap."}, "notes": ["Whether the gap is direct is judged in the zone of the magnetic cell, which is twice as large as the crystal's primitive cell and folds its bands.", "Excitations within a partly filled d shell can absorb light far below this gap.", "The remaining notes are on the crystal's structure and ground state.", "r²SCAN+U can choose the wrong magnetic order, or give one to a crystal that really has none."], "structure": {"cell": {"a": 4.546, "c": 14.534}, "sites": [["Mn", "3a", 0, 0, 0], ["Si", "3b", 0, 0, 0.5], ["B", "6c", 0, 0, 0.2357], ["O", "18f", 0.0106, 0.3901, 0.9053]], "relaxed_in": "r²SCAN+U (U = 1.7 eV on Mn)", "starting_structure": "a calculated one from the Open Quantum Materials Database"}, "values": {"band_gap_eV": 6.29, "gap_type": "indirect, but nearly direct", "least_direct_gap_eV": 6.31, "sizes_of_the_largest_moments_within_atomic_spheres_μB": {"Mn": 4.36}}, "ground_state": {"method": "r²SCAN+U", "program": "dft", "energy_above_hull_meV_per_atom": 59, "band_gap_eV": 5.18, "magnetic_order": "antiferromagnetic"}, "run_times": {"this_property": ["HSE06 single point with band energies (20 atoms, 30 k-points, bands at 11 k-points, spin-polarised): 34 s on 16 vCPUs (AMD EPYC)."]}}